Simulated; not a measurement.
{"formula": "PbZrF6", "space_group": "Cmme", "property": "refractive index and optical absorption", "method": {"name": "r²SCAN with spin–orbit coupling, by independent particles, with the shift that would give HSE06's gap without the coupling, and without excitons, local fields or phonons", "program": "dft", "known_error": "In our tests it missed 15 measured gaps of compounds of Tl, Pb or Bi by 0.4 eV on average, mostly too low, and eight refractive indices were 4% too high."}, "notes": ["Each transition is smeared by 0.1 eV, which limits how well an onset is placed.", "In our tests on five halides of Tl or Pb, HSE06's gap with the coupling was 0.4 to 1.0 eV narrower than the measured one.", "The remaining notes are on the crystal's structure and ground state.", "The gap of a halide in r²SCAN is typically 25 to 35% too narrow, by our tests.", "With spin–orbit coupling a gap in r²SCAN is usually too narrow, so it needn't be nearer the real one than the gap without."], "structure": {"cell": {"a": 7.542, "b": 11.221, "c": 5.334}, "sites": [["Pb", "4g", 0, 0.25, 0.4686], ["Zr", "4a", 0.25, 0, 0], ["F", "8m", 0, 0.0701, 0.1616], ["F", "16o", 0.1871, 0.1281, 0.7441]], "relaxed_in": "r²SCAN", "starting_structure": "a calculated one from the Materials Project"}, "values": {"refractive_index_at_long_wavelengths": 1.7, "electronic_permittivity": 2.9, "refractive_index_at_589_nm": 1.72, "refractive_index_at_589_nm_by_polarisation": {"along a": 1.72, "along b": 1.73, "along c": 1.72}, "birefringence_at_long_wavelengths": 0.019, "birefringence_at_589_nm": 0.019, "abbe_number": 46, "onset_of_direct_absorption_at_1_per_μm_eV": 6.19, "onset_above_band_gap_eV": 0.21, "onset_of_direct_absorption_at_10_per_μm_eV": 6.39, "direct_absorption_at_589_nm_per_μm": 0, "efficiency_of_an_ideal_solar_cell_0.5_μm_thick_by_direct_absorption_percent": 0.0}, "ground_state": {"method": "r²SCAN", "program": "dft", "energy_above_hull_meV_per_atom": 0, "magnetic_order": "none"}, "notes_on_the_results": {"notes": ["Every transition is moved up by 0.94 eV, which without the coupling would make the least direct gap 6.57 eV, as in HSE06. The coupling narrows r²SCAN's least direct gap by 0.46 eV, to 5.17 eV, which the shift makes 6.11 eV. It narrows r²SCAN's band gap by 0.59 eV, and the same change turns the 6.57 eV in HSE06 into 5.98 eV.", "The polarisations' onsets lie close together: their spread, from where one reaches 1 per μm to where all do, is 0.04 eV.", "Up to 13 eV, the mean ε₂, smoothed, has peaks of 2.1 at 6.8 eV and 5.4 at 9.3 eV.", "Without the coupling, by the same functional and shift, absorption would reach 1 per μm at 6.79 eV, which is 0.22 eV above its band gap of 6.57 eV; the spread between polarisations would be 0.33 eV; the index at 589 nm would be 1.71; the Abbe number would be 51.0; a film's efficiency would be 0.0%."]}, "run_times": {"this_property": ["r²SCAN single point, 2 runs (16 atoms): 9 s (54 k-points) and 14 s (192 k-points) on 4 vCPUs (AMD EPYC).", "HSE06 single point with band energies (16 atoms, 36 k-points, bands at 5 k-points): 24 s on 16 vCPUs (AMD EPYC).", "r²SCAN+SOC single point with band energies (16 atoms, 54 k-points, with a search for the band edges over many further k-points): 14 s on 16 vCPUs (AMD EPYC).", "r²SCAN+SOC single point with independent-particle optics (16 atoms, 126 k-points, 3,402-point k-mesh for the optics, 124 empty bands): 30 min on 32 vCPUs (AMD EPYC).", "r²SCAN single point with independent-particle optics (16 atoms, 126 k-points, 3,402-point k-mesh for the optics, 62 empty bands): 2.9 min on 16 vCPUs (AMD EPYC).", "r²SCAN single point with independent-particle optics (16 atoms, 72 k-points, 62 empty bands): 3.5 min on 4 vCPUs (AMD EPYC).", "Together these used 17 vCPU-hours."]}}